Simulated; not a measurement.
{"formula": "Pb0.933Cu0.067S", "space_group": "Fm-3m", "property": "random alloy", "of": {"alloy": "Pb1-xCuxS", "x": 0.067}, "method": {"name": "r²SCAN+rVV10 on a special quasirandom cell of 60 atoms, at 0 K and without the entropy of mixing", "program": "The DFT code, and icet 4.0 for the arrangement", "known_error": "We have no test on such alloys, and in our tests on eight alloys of two metals, the mixing energy missed the measured or fitted one by 17 meV per atom on average, and by 48 in Cu–Au."}, "notes": ["In our tests two codes' mixing energies differed by up to 1.3 meV per atom, which here would be 0.04 eV in the interaction parameter.", "The cell holds only 2 Cu atoms, so it is a rough stand-in for a random alloy.", "The distances are means over each shared site's 6 nearest atoms in the structure that is given, and leave out any bond that the cell has formed since.", "The formation energy is relative to fcc Pb, fcc Cu and orthorhombic S₈."], "caution": "Some of these results are doubtful; see the notes after them.", "values": {"mixing_energy_meV_per_atom": 28.8, "interaction_parameter_eV_per_shared_site": 0.926, "formation_energy_eV_per_atom": -0.611, "net_spin_moment_μB_per_atom": 0.0, "density_g_per_cm3": 7.4, "volume_Å3_per_atom": 25.77, "volume_above_vegards_law_percent": 2.1, "mean_lengths_of_the_given_structures_bonds_Å": {"Pb–S": 2.96, "Cu–S": 3.1}}, "structure": {"cell": {"a": 5.908}, "sites": [[{"Pb": 0.933, "Cu": 0.067}, "4a", 0, 0, 0], ["S", "4b", 0.5, 0.5, 0.5]], "relaxed_in": "r²SCAN+rVV10", "starting_structure": "one between the relaxed PbS and CuS, both begun in the structure of PbS, which is a measured one from the Crystallography Open Database"}, "ground_state": {"method": "r²SCAN+rVV10", "program": "dft", "energy_above_hull_meV_per_atom": 35}, "notes_on_the_results": {"notes": ["The cell didn't keep the structure that is given, since its atoms moved up to 1.3 Å from their sites, so its values are those of a distorted form.", "The cell has no gap in r²SCAN+rVV10, so HSE06 wasn't run.", "By a learned potential, CuS would distort in this structure and gain 57 meV per atom. Its energy and volume leave that out, while the alloy's cell was free to distort, so the mixing energy may be too low, and the departure from Vegard's law may be the distortion's.", "Among measured and predicted phases the hull is of PbS (Fm-3m) and CuS (R-3m), and lies 6 meV per atom below the end members in this structure, from which the mixing energy is taken.", "The mixing energy takes the end members on their usual meshes, and would be 28.7 meV per atom with them on the cell's own k-points. In our tests on small cells of metals, the k-points left errors of up to 4 meV per atom in the mixing energy.", "Neither end member was found to have moments, and the cell was started with parallel spins on Cu. Another cell, which was started without spin, gave a mixing energy of 28.8 meV per atom, at x = 0.0667. No other start was tried, so a lower state may exist.", "The cell ended with next to no moment.", "The structure is the supercell's average, in PbS's symmetry, and the atoms lie up to 1.27 Å from its sites. A learned potential took the relaxation's first steps, and DFT finished it.", "The CuS on the hull lies 8 meV per atom below a measured form, which is in space group P6_3/mmc (COD 9009723)."]}, "run_times": {"this_property": ["r²SCAN+rVV10 single point, 2 runs (2 atoms, 6×6×6 k-mesh): 3 s and 5 s (spin-polarised) on 4 vCPUs (Intel Xeon 6975P-C).", "r²SCAN+rVV10 relaxation, 2 runs (2 atoms): 5 s (7×7×7 k-mesh, 5 steps) and 5 s (9×9×9 k-mesh, 4 steps) on 4 vCPUs (Intel Xeon 6975P-C).", "r²SCAN+rVV10 single point with band energies, 2 runs (2 atoms, 432 k-points): 3 s (bands at 12 k-points) and 9 s (bands at 97 k-points) on 4 vCPUs.", "r²SCAN+rVV10+SOC single point with band energies, 2 runs (2 atoms, 6×6×6 k-mesh): 3 s (bands at 7 k-points) and 6 s (with a search for the band edges over many further k-points) on 4 vCPUs.", "The learned potential PET-MAD, first guess at the structure, which DFT may not use (2 atoms): 12 s on 4 vCPUs (AMD EPYC).", "r²SCAN+rVV10 single point, 9 runs: from 6 s (2 atoms, 12×12×12 k-mesh, light settings) to 49 s (2 atoms, 3,600 k-points) on 4 vCPUs (Intel Xeon), summing to 2.1 min.", "r²SCAN+rVV10 single point, 3 runs: from 14 s (2 atoms, 3,600 k-points) to 24 min (60 atoms, 120 k-points, spin-polarised) on 16 vCPUs (Intel Xeon), summing to 33 min.", "r²SCAN+rVV10 relaxation, 5 runs (2 atoms): from 6 s (11×11×11 k-mesh, 2 steps) to 17 s (9×9×9 k-mesh, spin-polarised, 7 steps) on 4 vCPUs (Intel Xeon), summing to 63 s.", "r²SCAN+rVV10 relaxation, 3 runs (60 atoms, 36 k-points): from 5.5 min (6 steps) to 39 min (spin-polarised, 6 steps) on 16 vCPUs (Intel Xeon), summing to 68 min.", "r²SCAN+rVV10 single point with band energies (2 atoms, 12×12×12 k-mesh, bands at 232 k-points): 10 s on 4 vCPUs (Intel Xeon).", "The learned potential PET-OMat, relaxations of the shaken end members, with the choice of their supercell (60 atoms): 2.0 min on 4 vCPUs (AMD EPYC).", "icet and the learned potential PET-OMat, search for a special quasirandom structure, and its relaxation to start DFT from (60 atoms): 37 s on 4 vCPUs (AMD EPYC).", "Together these used 27 vCPU-hours.", "Of these, the runs added for a random alloy's supercell (methods run: r²SCAN+rVV10, a learned potential) used 27 vCPU-hours.", "A calculation may also rest on runs that weren't added for it.", "Its runs, timed or not, include those on its pure end members."]}}